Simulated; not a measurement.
{"film": "amorphous In–Zn oxide (In:Zn = 1:2)", "defect": "one added H", "method": "Plane-wave PAW DFT in VASP 6.6.1, with the potentials In_d, Ga_d_GW, Zn, O and H, at 450 eV, in a periodic amorphous cell of about 72 metal atoms, made self-consistent at the one k-point (¼, ¼, ¼). Each run begins with a rough one in PBEsol, which in a charged cell gives a BRMIX warning, as it starts from neutral atoms. Every run is a single point at a structure that r²SCAN relaxed in our DFT code, in a cell that a learned potential had quenched. A defect's structure is a minimum from a search about one site. It needn't be the lowest there, nor its charge the stable one. The cell has one defect for about 100 O, and a uniform background cancels any charge. Its O are matched to the perfect film's by the least movement, which also names any vacant site, and a distance from the defect is from the nearest of that site and its H. r²SCAN and LAK are meta-GGAs, and HSE06 is a screened hybrid. A quadrupole coupling, as NMR sees it, is C_Q = eQV_zz/h, where V_zz is the largest principal value in size of the electric field gradient at the nucleus, with the atoms at rest and no spin. η is that tensor's asymmetry, from 0 to 1, and near 1 the sign of C_Q means little. Q is 2.85783 for ²H, −25.58 for ¹⁷O, 772 for ¹¹⁵In, 107 for ⁷¹Ga and 122 for ⁶⁷Zn, in mb (Pyykkö, Mol. Phys. 116, 1328, 2018), the last good to 8%. The cores are frozen, so their polarisation is left out. The atoms described are any H, any hydroxyl's O, the nearest metal to any H on metal and, where electrons are trapped, the nearby metal or pair of metals whose spheres gain most s electrons in r²SCAN. Beside an H, those must also match the metals that hold the electrons in our DFT code. If that leaves no O or no metal, the most changed one is added, which is that within 4 Å whose 1s level the defect moves most, up or down. In, Ga and Zn count as bonded to O within 2.65, 2.35 and 2.5 Å, and to H within 2.45, 2.2 and 2.25, and H to O within 1.3.", "film's_making": "The film is modelled by 7 cubic, periodic and stoichiometric cells of 156 atoms, with no surface and no hydrogen of their own. A learned potential cooled each from a melt, at 10 K/ps from 1,900 to 700 K, at no pressure. 1 more of this film's cells was dropped for beginning to crystallise. r²SCAN relaxed the cells to zero pressure, though a cube keeps a shear stress of about 1 GPa, and aged them: it put a vacancy (neutral, and +2) or a proton at each O, or a hydride beside each metal atom, relaxed, undid that and relaxed again, and kept any form that was over 0.04 eV lower with no O–O or metal–metal bond. A wider search can still find lower ones. A sputtered or ALD film isn't made so, and its structure may differ.", "known_errors": "Against PySCF's r²SCAN with all electrons in 11 small molecules, the gradients at In, Ga and Zn were on average 10 to 12% too small with the usual potentials, and 2 to 4% with semicore ones, which free the next s and p shells. With either they were about 4% too small at O, and 3% too large at H. In four cells of amorphous InGaZnO₄, semicore potentials raised In's by 10%, Ga's by 9% and Zn's by 4%. No value here is corrected for that. In five defects' cells with the usual potentials, a cutoff of 600 eV or four k-points moved an element's in r²SCAN by under 1% on average. No larger cell was tried, and no second code has repeated a film.", "lab_check": "Against seven measured couplings of Zn, Ga and O in crystalline oxides and hydroxides, r²SCAN's median miss was 20%, which misses our bar of 15%, LAK's 20% and HSE06's 18%. r²SCAN's were 20 to 26% too small at three Ga, 43% at the one Zn, and up to 17% too large at three O. With semicore potentials, which we tried afterwards, its median miss was 18%. We found none at In or H, or in a film.", "series": "Quadrupole couplings: added H atoms in amorphous In–Zn oxide (In:Zn = 1:2)", "cell": {"name": "cell 2, site 94", "atoms_with_no_defect": "In24 Zn48 O84", "side_Å": 12.53, "film's_density_g/cm³": 6.17}, "charge": "−1", "hydrogen_is": "a hydroxyl", "atoms_within_4_Å_of_the_defect_or_described_below,_by_their_numbers_in_this_cell,_xyz_in_Å": "H 156: 0.00 0.00 0.00; O 99: -0.58 -0.59 0.51; O 73: 1.84 0.56 -1.31; Zn 51: -1.71 0.83 1.61; Zn 57: -2.22 -1.09 -0.47; Zn 26: 2.65 -0.55 0.12; O 80: -0.64 2.45 -1.39; In 23: 0.09 -2.88 -0.44; O 102: -0.69 2.42 1.75; O 94: 2.05 -2.17 -0.77; Zn 37: 0.31 3.11 0.28; O 100: -2.50 0.01 -1.98; Zn 34: 1.73 -1.16 -2.42; In 1: 0.28 1.21 -2.96; O 84: 2.57 -0.03 1.93; O 116: 0.06 -2.23 -2.58; Zn 63: -2.59 1.85 -1.39; O 104: -3.14 1.52 0.46; Zn 30: -1.27 -0.96 -3.22; O 136: -2.00 -2.99 -0.86; O 149: 0.16 -0.96 3.80; O 120: -1.63 -2.89 2.14", "about_this_form": ["A wider search in r²SCAN has since found a lower form at this site and charge.", "In r²SCAN this form's highest filled level lies over the conduction edge or within 0.3 eV of it, so in a larger cell the band may take its electrons.", "Its H is bonded as at charge +1, and metals nearby trap the two further electrons. Except in Ga-rich films with no In, such forms nearly always lie over their site's form at +1 in HSE06, even with the Fermi level at the conduction edge.", "The film doesn't go back once this defect is undone, so its changes include a lasting rearrangement."], "nuclei": [{"nucleus": "²H of atom 156", "is": "a hydroxyl's H", "neighbours_(and_how_many_O_each_metal_has)": "nearest O at 0.973 and 2.33 Å; its O has Zn at 1.98 Å (4 O), Zn at 2.12 Å (4 O), In at 2.57 Å (6 O)", "C_Q_MHz": {"r²SCAN": 0.281, "LAK": 0.281, "HSE06": 0.282}, "η": {"r²SCAN": 0.03, "LAK": 0.03, "HSE06": 0.03}}, {"nucleus": "¹⁷O of atom 99", "is": "a hydroxyl's O", "neighbours_(and_how_many_O_each_metal_has)": "Zn at 1.98 Å (4 O), Zn at 2.12 Å (4 O), In at 2.57 Å (6 O); H at 0.973 Å", "from_the_defect_Å": 0.97, "in_the_perfect_film": "Zn at 1.96 Å (4 O), Zn at 2.00 Å (4 O), Zn at 2.04 Å (4 O), In at 2.30 Å (6 O)", "moved_from_there_Å": 0.07, "in_the_perfect_film_in_r²SCAN": {"C_Q_MHz": 4.77, "η": 0.62}, "C_Q_MHz": {"r²SCAN": -6.12, "LAK": -6.37, "HSE06": -6.17}, "η": {"r²SCAN": 0.54, "LAK": 0.48, "HSE06": 0.55}}, {"nucleus": "¹¹⁵In of atom 1", "is": "a metal with a share of the trapped electrons", "neighbours": "O at 2.18, 2.20, 2.26 and 2.36 Å; nearest metal Zn at 2.68 Å", "from_the_defect_Å": 3.21, "in_the_perfect_film": "O at 2.08, 2.13, 2.15, 2.17 and 2.18 Å; nearest metal Zn at 2.87 Å", "moved_from_there_Å": 0.26, "s_electrons_gained_in_r²SCAN": 0.17, "in_the_perfect_film_in_r²SCAN": {"C_Q_MHz": 150, "η": 0.82}, "C_Q_MHz": {"r²SCAN": -235, "LAK": -257, "HSE06": -258}, "η": {"r²SCAN": 0.29, "LAK": 0.25, "HSE06": 0.27}}], "other_atoms_within_4_Å": {"columns": "the atom (and its neighbours), its distance from the defect in Å, C_Q in MHz in the perfect film in r²SCAN, the same here in r²SCAN, LAK and HSE06, and η here in r²SCAN", "rows": ["O 73 (InZn3) 2.33 1.52 -2.30 -2.14 -2.32 0.74", "Zn 51 (4 O) 2.49 14.2 -14.6 -14.9 -15.4 0.90", "Zn 57 (4 O) 2.52 21.0 13.0 13.1 13.3 0.87", "Zn 26 (4 O) 2.71 26.3 -22.2 -22.5 -23.1 0.61", "O 80 (In2Zn2) 2.89 0.80 -0.62 -0.55 -0.76 0.05", "In 23 (6 O) 2.91 -158 249 248 264 0.83", "O 102 (Zn3) 3.07 3.92 4.19 3.90 4.36 0.36", "O 94 (InZn3) 3.08 -3.65 2.94 2.80 3.04 0.25", "Zn 37 (4 O) 3.14 39.7 38.7 39.5 39.0 0.25", "O 100 (Zn4) 3.19 1.38 1.02 0.99 -1.05 0.90", "Zn 34 (4 O) 3.19 -31.8 28.4 28.7 28.5 0.71", "O 84 (In2Zn2) 3.22 -2.02 -2.31 -2.11 -2.43 0.71", "O 116 (InZn3) 3.41 -3.34 1.95 1.86 1.95 0.62", "Zn 63 (4 O) 3.47 17.9 -11.7 -11.8 -12.1 0.74", "O 104 (InZn3) 3.52 -1.21 -1.16 -1.18 -1.10 0.22", "Zn 30 (3 O, was 4 O) 3.59 -23.1 23.5 23.7 23.8 0.86", "O 136 (In3Zn, was In2Zn2) 3.70 2.19 5.84 5.51 6.13 0.19", "O 149 (In3) 3.92 5.23 5.30 4.87 5.60 0.11", "O 120 (In2Zn, was In3Zn) 3.95 -0.89 4.02 3.71 4.27 0.25"]}, "run_times": ["r²SCAN ground state, with core levels and field gradients, in VASP, 2 runs (156 to 157 atoms): 508 to 553 s each on 16 vCPUs (AMD EPYC).", "LAK ground state, with core levels and field gradients, in VASP (157 atoms): 1,459 s on 16 vCPUs (AMD EPYC).", "HSE06 ground state, with core levels and field gradients, in VASP (157 atoms): 2,331 s on 16 vCPUs (AMD EPYC)."]}